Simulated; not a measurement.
{"formula": "Cu3PSe4", "space_group": "I-42m", "property": "refractive index and optical absorption", "method": {"name": "r²SCAN by independent particles, moved to HSE06's gap, without excitons, local fields, phonons or spin–orbit coupling", "program": "dft", "known_error": "In our tests on 54 crystals with direct gaps over 1.2 eV, it missed the refractive index measured below the gap by 3% on average, while Abbe numbers were about a quarter too high, and absorption near the edge was often only half the measured."}, "notes": ["The onsets share the error of HSE06's gap. In our tests on 80 compounds of Cu or Ag, HSE06 missed the measured gap by 0.35 eV on average, and was usually too narrow.", "The remaining notes are on the crystal's structure and ground state.", "r²SCAN puts Cu's and Ag's filled d levels too high, so such a compound's gap is typically 0.6 to 1.1 eV too narrow, and can close."], "caution": "Some of these results are doubtful; see the notes after them.", "values": {"refractive_index_at_long_wavelengths": 3.44, "electronic_permittivity": 11.8, "refractive_index_at_589_nm": 3.2, "refractive_index_at_589_nm_by_polarisation": {"across c": 3.06, "along c": 3.47}, "birefringence_at_long_wavelengths": 0.078, "birefringence_at_589_nm": 0.403, "abbe_number": null, "onset_of_direct_absorption_at_1_per_μm_eV": 1.03, "onset_above_band_gap_eV": 0.08, "onset_of_direct_absorption_at_10_per_μm_eV": 1.57, "direct_absorption_at_589_nm_per_μm": 32, "efficiency_of_an_ideal_solar_cell_0.5_μm_thick_by_direct_absorption_percent": 28.3}, "structure": {"cell": {"a": 5.497, "c": 10.826}, "sites": [["Cu", "2a", 0, 0, 0], ["Cu", "4d", 0, 0.5, 0.25], ["P", "2b", 0, 0, 0.5], ["Se", "8i", 0.239, 0.239, 0.3767]], "relaxed_in": "r²SCAN", "starting_structure": "a calculated one from the Open Quantum Materials Database"}, "ground_state": {"method": "r²SCAN", "program": "dft", "energy_above_hull_meV_per_atom": 0, "magnetic_order": "none"}, "notes_on_the_results": {"notes": ["Every transition is moved up by 0.72 eV, which makes the least direct gap 1.01 eV, as in HSE06. The band gap in HSE06 is 0.95 eV, and without phonons nothing is absorbed between the two.", "The transition across r²SCAN's least direct gap, at Γ, is allowed: its Kane energy 2|p|²/m is 2.79 eV, as a mean over polarisations (4.2 across c and 0.00 along c). That is summed over the 2 transitions within about 0.03 eV of the lowest. Another strong transition lies only 0.06 eV higher, and isn't counted.", "The polarisations' onsets lie close together: their spread, from where one reaches 1 per μm to where all do, is 0.06 eV.", "Up to 8 eV, the mean ε₂, smoothed, has peaks of 12 at 1.9 eV, 14 at 3.4 eV and 8.4 at 7.1 eV.", "Light of 589 nm lies above the direct gap, so the index there is the real part of a complex one, which we haven't tested and which can change fast with the wavelength. The mean index doesn't rise from 656 nm to 486, where it is 3.75 and 2.80, so it has no Abbe number.", "Sunlight (AM1.5G) offers 50.8 mA/cm² above the band gap of 0.95 eV, of which a film 500 nm thick on a mirror, with no reflection at its front, absorbs 46.4 by direct transitions. With only the radiative loss of a perfect absorber with that gap, a film's efficiency would be 28.3%. That is as uncertain as the absorption near the edge.", "The shift exceeds the gap that it corrects, so the strength of the absorption near the edge is uncertain. Local fields, which are strong in a molecule or a molecular ion, would lower the index most along its bonds, and can halve the birefringence.", "Spin–orbit coupling, which is left out, narrows the least direct gap by 0.08 eV, and may move the onsets by as much."]}, "run_times": {"this_property": ["HSE06 single point with band energies (8 atoms, 5×5×5 k-mesh, bands at 3 k-points): 42 s on 16 vCPUs (AMD EPYC).", "HSE06 single point (8 atoms, 5×5×5 k-mesh): 34 s on 16 vCPUs (AMD EPYC).", "r²SCAN single point with independent-particle optics, 2 runs (8 atoms, 200 k-points): 15 s (1 k-point for the optics, 11 empty bands) and 3.7 min (32 empty bands) on 4 vCPUs (AMD EPYC).", "Together these used 36 vCPU-minutes."]}}